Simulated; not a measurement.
{"formula": "WS2", "space_group": "P6_3/mmc", "property": "point defect", "of": {"defect": "Al on W's site"}, "method": {"name": "r²SCAN+rVV10 supercell at one k-point, searched from several starting structures in PBEsol, corrected for its size, and set against HSE06's band edges, with the energies of the states that are stable or nearly so from a larger supercell of 114 atoms", "program": "VASP 6.6.1, with our DFT code for the band edges and the permittivity, and pydefect 0.10.1 for the correction", "known_error": "This sort of defect wasn't checked systematically, but donors' levels deeper than 0.1 eV were 0.4 eV from measured ones on average, and anion vacancies' 0.6 eV; formation energies were 0.5 eV off for Schottky and Frenkel pairs, nearly all in halides, and a like calculation of neutral oxygen vacancies was 0.8 eV off; those tests had no larger supercell."}, "notes": ["Charges from +1 to −1 were calculated, in a supercell of 54 atoms whose images lie 9.5 Å apart. There, at one mean-value k-point, away from Γ, VASP relaxed 13 defect structures with PBEsol, and then, with r²SCAN+rVV10, the best at each charge that the defect held. A relaxation stops, often at its first step in the second functional, once it is predicted to gain under 4 meV more in the first or 8 meV in the second, and that gain is counted. One that runs out of steps may have up to 50 meV left. The size correction (after Kumagai and Oba) uses a static permittivity of 5.4 to 13.3 by axis.", "The remaining notes are on the crystal's structure and ground state.", "The gap in r²SCAN+rVV10 is typically 20 to 30% too narrow, by our tests."], "caution": "Some of these results are doubtful; see the notes after them.", "structure": {"cell": {"a": 3.17, "c": 12.492}, "sites": [["W", "2c", "1/3", "2/3", 0.25], ["S", "4f", "1/3", "2/3", 0.6249]], "relaxed_in": "r²SCAN+rVV10", "starting_structure": "a measured one from the Crystallography Open Database"}, "values": {"host_band_gap_eV": 1.58, "stable_charges": [0, -1], "further_charges_may_be_stable": true, "transition_levels": [{"charges": "0/-1", "above_valence_band_eV": 0.38, "below_conduction_band_eV": 1.2}], "formation_energy_with_fermi_level_at_valence_band_top_eV": {"+1": 3.69, "0": 3.35, "-1": 3.73}, "formation_energy_with_fermi_level_in_mid_gap_eV": null, "growth_for_these_energies": {"favours_the_defect": "most", "chemical_potentials_from_elements_at_0_K_eV": {"Al": -3.15, "W": -2.75}, "in_equilibrium_with": ["elemental S", "solid Al₂S₃ from the Materials Project"]}, "capture_of_a_carrier": {"charge_before": 0, "captures": "electron", "zero_phonon_line_eV": 1.2, "relaxation_energy_eV": 0.06, "mean_phonon_energy_meV": null, "huang_rhys_factor": null, "classical_barrier_to_nonradiative_capture_eV": null, "emission_peak_if_radiative_eV": 1.14, "emission_width_at_300_K_eV": 0.13}}, "ground_state": {"method": "r²SCAN+rVV10", "program": "our DFT code", "energy_above_hull_meV_per_atom": 0, "magnetic_order": "none"}, "notes_on_the_results": {"notes": ["Aligned by the mean electrostatic potential, HSE06's valence-band top lies 0.23 eV below r²SCAN+rVV10's, and its conduction-band bottom 0.20 eV above r²SCAN+rVV10's, whose gap is 1.15 eV with the supercell's settings. These values leave out spin–orbit coupling, which narrows the ground state's gap by 0.05 eV. Unless it is said below, a deep level stays put while those edges move, so its depth changes by that edge's shift.", "With r²SCAN+rVV10, VASP also relaxed the states that are stable or nearly so in a larger supercell, of 114 atoms whose images lie 13.8 Å apart, and corrected them likewise. That changed their energies by −0.01 eV at 0 and +0.02 eV at −1. The results include those changes, while the structures, the relaxation that follows a capture and any other state's energy are the first cell's. Counting from the valence-band top, the first cell alone gave (0/−1) at 0.35 eV.", "No positive state was found to be stable in the gap (though the crossing (+1/0) lies only 0.34 eV inside the valence band).", "At a charge of −1, it has 6 S at 2.39 to 2.42 Å, where W had 6 S at 2.41 Å. At a charge of 0, with one unpaired electron and 73% of the atoms' spin on three W, it has 6 S at 2.41 Å, where W had 6 S at 2.41 Å.", "At a charge of 0 the defect can capture an electron from the conduction-band bottom, which frees 1.20 eV. The atoms then move, by 1.1 amu^½ Å in mass-weighted distance, and give 0.06 eV to phonons, so the emission peaks at 1.14 eV. They relax too little within the cell for the phonons' energy to be told from noise, but by a classical estimate the band is 0.13 eV wide at half its height at 300 K. As it came, that energy is 32 meV, for a Huang–Rhys factor of 1.8, which is only for information. The two states' parabolas cross 5.5 eV up, which is the classical barrier to capture without light. Any error in HSE06's gap passes into these energies. With so little relaxation the barrier can't be told from noise either. In our tests in GaN, this method's emission peaks were 0.15 to 0.9 eV too low.", "The spin isn't settled, since in the first supercell, with three unpaired electrons the charge of 0 lies only about 0.05 eV higher than with one; and with two unpaired electrons the charge of −1 lies only about 0.05 eV higher than with none. Not every starting structure settled in the search for a distortion that traps a hole at a charge of −1, so a lower state at a charge of 0 may have been missed.", "These numbers aren't settled, and are only for information. In mid-gap the formation energy came out at 2.94 eV.", "At a charge of +1, where it isn't stable, the last carriers may be the band's own, which only so small a cell holds near the defect. No charge more negative than −1 was calculated, though it may reach one, so a level may be missing, and the formation energy too high. This Al has three valence electrons fewer than the W that it replaces, so the defect could take electrons as far as a charge of −3, and may well have further acceptor levels. Each charge's spin was chosen at a k-point that splits degenerate levels, and in PBEsol unless another came close there, so a higher one may be the true one. Only the nearest neighbours are listed, so longer bonds may be left out.", "The functionals r²SCAN+rVV10 and HSE06 agree that this defect can turn negative (an acceptor level), and that it is stable at a charge of 0 and −1. A level counts here however deep it is, and needn't dope the crystal. Further charges may be stable in each. The one level that can be compared is (0/−1): r²SCAN+rVV10 and HSE06 put it 24% and 25% of the way up their gaps, and differ by 1% of the gap. These results aren't independent: the hybrid starts from r²SCAN+rVV10's structures and spins and tries no other charge, and r²SCAN+rVV10 takes HSE06's band edges. The defect wasn't calculated in DD-RSH-CAM.", "Across a series of dopants on W's site in this crystal, r²SCAN+rVV10, HSE06 and DD-RSH-CAM agree on the trend of the levels that all three give as values. Among 7 dopants, 22 pairs of those levels have the same charges and lie at least 5% of the gap apart in some functional, and all three put 22 of these pairs in the same order. That leaves out any level that one of them doesn't settle, on which they may agree less. On whether a dopant can turn positive, negative, both or neither anywhere in the gap, they agree for 7 of the 7 whose stable charges all three give."]}, "run_times": {"this_property": ["Our DFT code, r²SCAN single point, 2 runs (6 atoms): 5 s (98 k-points) and 5 s (432 k-points) on 4 vCPUs (AMD EPYC).", "Our DFT code, r²SCAN single point with band energies, 4 runs (6 atoms): from 4 s (98 k-points, bands at 7 k-points) to 5 s (98 k-points, bands at 21 k-points) on 4 vCPUs (AMD EPYC), summing to 18 s.", "Our DFT code, HSE06 single point with band energies (6 atoms, 243 k-points, bands at 4 k-points): 33 s on 16 vCPUs (AMD EPYC).", "Our DFT code, r²SCAN DFPT Γ-point phonons, permittivity and Born charges with their ground state (6 atoms, 243 k-points, further k-points of its own for the field's response): 18 s on 16 vCPUs (AMD EPYC).", "pydefect, finite-size charge corrections, 16 runs: 2 to 4 s each on 4 vCPUs (AMD EPYC), summing to 37 s.", "Its runs, timed or not, include those on the perfect crystal, and any on an element, but not those behind its hull of competing phases."]}}